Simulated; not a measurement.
{"formula": "BaSnO3", "space_group": "Pm-3m", "property": "self-trapping of a carrier as a small polaron", "of": {"carrier": "electron"}, "method": {"name": "r²SCAN supercell at one k-point, searched from several distortions in PBEsol, with the carrier's self-interaction avoided by taking its energy from an orbital of the distorted, neutral cell and its forces from a run with a twentieth of it", "program": "VASP 6.6.1, with our DFT code for the permittivities", "known_error": "In 34 cases in oxides and halides, of which only three were free holes, it agreed with measurement on whether a carrier traps itself."}, "notes": ["A starting distortion around a single atom was calculated for Sn, and for no other element.", "The values leave out spin–orbit coupling.", "The remaining notes are on the crystal's structure and ground state.", "The gap of an oxide of Zn, Cd, In or tetravalent Sn in r²SCAN is often half the real one."], "structure": {"cell": {"a": 4.131}, "sites": [["Ba", "1a", 0, 0, 0], ["Sn", "1b", 0.5, 0.5, 0.5], ["O", "3c", 0, 0.5, 0.5]], "relaxed_in": "r²SCAN", "starting_structure": "a measured one from the Crystallography Open Database"}, "values": {"trapping_energy_eV": 0.0}, "ground_state": {"method": "r²SCAN", "program": "our DFT code", "energy_above_hull_meV_per_atom": 0, "magnetic_order": "none"}, "notes_on_the_results": {"notes": ["The supercell has 60 atoms, and its images lie 10.1 Å apart. In that cell, at one mean-value k-point, away from Γ, VASP relaxed two starting distortions with PBEsol, in which none bound the electron, and then the likeliest of them with r²SCAN. In r²SCAN, at that k-point, the undistorted cell's lowest empty orbital is 66% on Sn and 34% on O, counting only what lies within spheres about the atoms, which would miss much of it if it is s-like.", "No self-trapped electron was found. From the likeliest starting structure it spread too far to count as localised in both functionals, even when the forces that it exerts on the atoms were artificially increased. So the trapping energy is given as 0. A large polaron, wider than the cell, isn't ruled out."]}, "run_times": {"this_property": ["Our DFT code, r²SCAN single point (5 atoms, 128 k-points): 4 s on 4 vCPUs (AMD EPYC).", "Our DFT code, r²SCAN DFPT Γ-point phonons, permittivity and Born charges with their ground state (5 atoms, 256 k-points, further k-points of its own for the field's response): 19 s on 4 vCPUs (AMD EPYC).", "pydefect, finite-size charge corrections: 3 s on 4 vCPUs (AMD EPYC)."]}}